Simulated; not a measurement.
{"formula": "Zr3NbSe8", "space_group": "R-3m", "property": "band gap", "method": {"name": "HSE06, without phonons or spin–orbit coupling", "program": "dft", "known_error": "In our tests HSE06 left no gap in two magnets that are measured to have one of about 1 eV or more."}, "notes": ["The calculation keeps the crystal's symmetry, so it could miss a gap that needs orbitals or charges to order, or atoms to pair.", "Spin–orbit coupling, which is left out, can open a gap in a partly filled 4d or 5d shell.", "An atomic sphere holds only a third to three quarters of a 4d or 5d ion's spin."], "caution": "The crystal's structure or ground state is in some doubt; see the notes after the results.", "values": {"band_gap_eV": 0.0, "sizes_of_the_largest_moments_within_atomic_spheres_μB": {"Nb": 0.28}}, "structure": {"cell": {"a": 7.438, "c": 19.026}, "sites": [["Zr", "9d", 0.5, 0, 0.5], ["Nb", "3b", 0, 0, 0.5], ["Se", "6c", 0, 0, 0.2508], ["Se", "18h", 0.1627, 0.8373, 0.5832]], "relaxed_in": "r²SCAN+rVV10", "starting_structure": "a calculated one from the Alexandria database"}, "ground_state": {"method": "r²SCAN+rVV10", "program": "dft", "energy_above_hull_meV_per_atom": 51, "band_gap_eV": 0.0, "magnetic_order": "antiferromagnetic"}, "notes_on_the_results": {"notes": ["The remaining notes are on the crystal's structure and ground state.", "The crystal's relaxation began in space group C2/m with 12 atoms in the primitive cell, and ended within 0.03 Å of the higher symmetry of space group R-3m.", "DFT often gives a metal weak moments that the real one lacks, so this one's may not be real."]}, "run_times": {"this_property": ["HSE06 single point with band energies (24 atoms, 32 k-points, bands at 3 k-points, spin-polarised): 1.7 min on 32 vCPUs (AMD EPYC).", "PBEsol+U single point, 6 runs (24 atoms, 4 k-points, spin-polarised): 6 to 16 s each on 4 vCPUs, summing to 56 s.", "PBEsol+U search for the lowest filling of the orbitals (24 atoms, 4 k-points, spin-polarised, light settings): 2.5 min on 4 vCPUs (Intel Xeon).", "HSE06 single point (24 atoms, 32 k-points, spin-polarised): 76 s on 32 vCPUs (AMD EPYC).", "Together these used 1.8 vCPU-hours."]}}